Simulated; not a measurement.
{"formula": "Ag2ZnO2", "space_group": "P4_32_12", "property": "orbital make-up of the electronic states", "method": {"name": "r²SCAN, with Löwdin's projections of the states", "program": "our DFT code", "known_error": "In our tests on 61 crystals, our DFT code and VASP agreed within 0.05 eV on a centre and 1 point on a share nine times in ten, but another choice of orbitals often changes a share by 10 to 60% of itself, and typically moves a centre by 0.1 eV, or by 0.3 for an early metal's d and 0.7 for a metal's p."}, "notes": ["Our DFT code projects the states on free atoms' orbitals, made orthogonal by Löwdin's method, and our own script averages over energy, so counts and shares are approximate.", "A shell's centre is the mean energy of the middle 80% of its filled states, over all its element's atoms, and its marks are the means around their 10% and 90% points. Its count includes its share of the bonds, so a formally empty shell has one too.", "What a shell has below the lowest energy that is counted, as in the 2s bands of N, O and F, is left out, so its count can be short.", "In our tests against measurement (in arXiv:1505.05245 and arXiv:2007.11150), r²SCAN put the d states of Zn and Cd 1.6 to 3.2 eV too high.", "Energies are from the valence-band top, and states are counted down to −12 eV, or −17 for Zn 3d. A shell may have gaps between its marks, so its centre is a mean and needn't be a level. Weight in a distant band can pull a mark far out, and the centre too.", "The shares of the highest filled and the lowest empty state are means over any states that are degenerate with them. Those within 0.3 eV can differ, since a flatter band nearby can outweigh that state.", "The remaining notes are on the crystal's structure and ground state.", "r²SCAN puts Cu's and Ag's filled d levels too high, so such a compound's gap is typically 0.8 to 1.5 eV too narrow, and can close."], "caution": "Some of these results are doubtful; see the notes after them.", "values": {"filled_shells": {"Ag 4d": {"electrons_per_atom": 9.8, "centre_eV": -3.46, "lower_mark_eV": -5.1, "upper_mark_eV": -1.7}, "Zn 3d": {"electrons_per_atom": 9.9, "centre_eV": -5.21, "lower_mark_eV": -6.3, "upper_mark_eV": -3.1}, "O 2p": {"electrons_per_atom": 5.2, "centre_eV": -3.55, "lower_mark_eV": -6.3, "upper_mark_eV": -1.0}}, "shares_within_0.3_eV_of_the_valence_band_top_percent": {"Ag 4d": 47, "O 2p": 44, "Zn 3d": 1, "the rest": 7}, "shares_within_0.3_eV_of_the_conduction_band_bottom_percent": {"Ag 4d": 26, "O 2p": 22, "Zn 3d": 1, "the rest": 50}, "shares_of_the_highest_filled_state_percent": {"Ag 4d": 48, "O 2p": 45, "Zn 3d": 2, "the rest": 5}, "shares_of_the_lowest_empty_state_percent": {"Ag 4d": 30, "O 2p": 16, "Zn 3d": 1, "the rest": 53}}, "structure": {"cell": {"a": 5.957, "c": 7.966}, "sites": [["Ag", "8b", 0.0033, 0.2549, 0.1238], ["Zn", "4a", 0.7873, 0.7873, 0], ["O", "8b", 0.118, 0.7553, 0.0434]], "relaxed_in": "r²SCAN", "starting_structure": "a guess, made by putting other elements into another crystal's structure, and relaxing or resizing it with learned potentials"}, "ground_state": {"method": "r²SCAN", "program": "our DFT code", "energy_above_hull_meV_per_atom": 12, "magnetic_order": "none"}, "notes_on_the_results": {"notes": ["The rest of the states lies in shells that aren't named, such as most elements' outer s, or in no orbital, as between the atoms. At the conduction-band bottom it is so large that the named shells are a poor description. Most metals' empty p shells aren't projected on, so their neighbours' counts and shares take in part of that weight."]}, "run_times": {"this_property": ["Our DFT code, r²SCAN single point with density of states (20 atoms, 100 k-points, 700-point k-mesh for the density of states): 48 s on 16 vCPUs (AMD EPYC)."]}}